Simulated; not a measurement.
{"formula": "RbLiCrO4", "space_group": "P31c", "property": "lattice thermal conductivity", "of": {"temperature_K": 300}, "method": {"name": "the phonons' Boltzmann equation with three-phonon, four-phonon and isotope scattering, and wave-like tunnelling between branches, on forces from r²SCAN", "program": "The DFT code, phono3py 4.13 and FourPhonon 1.3, with our own scripts for the force constants", "known_error": "In our tests near 300 K, some in PBEsol, crystals that were too anharmonic for this method or had imaginary modes came out at 0.3 to 4 times the measured value."}, "notes": ["The crystal is taken as perfectly ordered, and any mixing of its elements on one kind of site, as in a solid solution, would usually lower the conductivity, and greatly if their masses differ widely.", "An element's sites are numbered in the order in which the structure lists them.", "Wavevectors q are in the reciprocal axes of the conventional cell.", "The remaining notes are on the crystal's structure and ground state.", "In a chromate or an alkali metal's vanadate, the gap in r²SCAN can be too wide, as four were by 15 to 23% in our tests."], "caution": "Some of these results are doubtful; see the notes after them.", "structure": {"cell": {"a": 5.365, "c": 9.187}, "sites": [["Rb", "2a", 0, 0, 0], ["Li", "2b", "1/3", "2/3", 0.1849], ["Cr", "2b", "1/3", "2/3", 0.7966], ["O", "2b", "1/3", "2/3", 0.9753], ["O", "6c", 0.0371, 0.3841, 0.7397]], "relaxed_in": "r²SCAN", "starting_structure": "a calculated one from the Materials Project"}, "values": {"conductivity_W_per_m_K": null}, "ground_state": {"method": "r²SCAN", "program": "dft", "energy_above_hull_meV_per_atom": 0, "magnetic_order": "none"}, "notes_on_the_results": {"notes": ["The conductivity isn't settled, since the calculation gives its phonons a mean width of 20.8% of their frequencies, counting none as over 100%, which is too wide for the method, whose limit is 8%. That width may be the method's error, since the crystal has stiff bonds, with phonons up to 991 cm⁻¹, and where such bonds swing, as in a molecular ion, this method can overstate four-phonon scattering. Without four-phonon scattering, whose calculated rates are unsure once they are so high, the mean width would be 5.4%. The fitted force constants give no imaginary phonon.", "The solution itself came to 0.59 W/(m K), as a mean over directions. That and the figures below may be far off, and count as no values. In our tests, crystals that were too anharmonic mostly came out at 0.4 to 0.9 times their measured conductivities, but CuI at 4 times. The force constants were fitted to the forces in 100 randomly displaced supercells, with Born charges found by perturbation theory with r²SCAN.", "By direction, the solution came to 0.52 W/(m K) in the plane of a and b, and 0.72 along c.", "The heat capacity is 1.88 MJ/(m³ K). In displacements as large as classical thermal motion's, the cubic forces are 16% of the harmonic ones. The strongest bonds set that figure, which says little of a loosely held atom. Over all the modes, most of which carry little heat, the phonons' widths are on average 20.8% of their frequencies, and would be 5.4% without four-phonon scattering. Four-phonon collisions make 54% of the scattering of those that carry the heat.", "Half of the heat is carried by phonons below 51 cm⁻¹, and nine tenths below 379, in a spectrum that reaches 991 and whose widest gap runs from 495 to 914. Half is carried by free paths of over 0.79 nm, in modes that hold 2.4% of the heat capacity. Half is carried by phonons that are faster than 1.9 km/s, and half by those that live longer than 0.68 ps. These medians follow whichever modes still carry the heat, so more scattering can raise them.", "By frequency, in steps of 50 cm⁻¹ from zero, the shares of the heat are 49, 16, 10, 10, 0, 0, 2, 7 and 5%, with 2% above 450. By branch, counted from the lowest at each wavevector, the first 6 carry 15, 22, 16, 2, 2 and 1%, and the other 36 together 41%.", "These are the 8 modes with the largest shares of the heat on this mesh of 605 wavevectors, each with its number of equivalent wavevectors, its frequency, speed and lifetime, and their joint share: branch 2 at q = (1/11, 0, 0), ×6, 17 cm⁻¹, 2.6 km/s, 7.3 ps, 7.1%; branch 3 at q = (0, 0, 1/5), ×2, 35 cm⁻¹, 4.6 km/s, 4.8 ps, 6.2%; branch 2 at q = (1/11, 0, 1/5), ×12, 24 cm⁻¹, 2.6 km/s, 2.4 ps, 4.7%; branch 1 at q = (1/11, 0, 1/5), ×12, 20 cm⁻¹, 2.4 km/s, 2.1 ps, 3.3%; branch 3 at q = (1/11, 0, 1/5), ×12, 42 cm⁻¹, 3.6 km/s, 0.92 ps, 3.2%; branch 3 at q = (1/11, 0, 0), ×6, 24 cm⁻¹, 3.6 km/s, 1.3 ps, 2.4%; branch 1 at q = (1/11, 0, 0), ×6, 12 cm⁻¹, 1.8 km/s, 4.0 ps, 1.8%; branch 1 at q = (0, 0, 1/5), ×2, 19 cm⁻¹, 2.4 km/s, 3.8 ps, 1.3%. The modes nearest Γ also stand for the longer waves that the mesh misses, so their shares, and those of the lowest frequencies, depend on the mesh. The four-phonon rates are sampled at random, so the lifetime and share of a mode that is scattered mostly that way can be far off.", "It would be 64% higher without four-phonon scattering, 1% higher with one isotope of each element, and the same by relaxation times. Tunnelling between modes gives 64% of it, or 0.38 W/(m K), which is left out of the shares of the heat above. Our own correction for the longest sound waves, which phono3py's mesh samples poorly, gives 5% of the conductivity. In grains of 100 nm, whose walls scatter every phonon, it is 0.58 W/(m K), or 98% as much. That includes 0.38 W/(m K) of tunnelling, which was calculated again with the walls' scattering added to the modes' widths. Of the heat in those grains, tunnelling aside, half is carried below 55 cm⁻¹ and nine tenths below 381, and the lowest three branches carry 52%. With tunnelling, the conductivity within such a grain is 0.52 W/(m K) along a, 0.52 along b and 0.70 along c. Tunnelling isn't calculated again for the mean values without four-phonon scattering and with one isotope of each element, but is held at 0.38 W/(m K).", "By the fitted force constants, the lowest optical mode at Γ is 51 cm⁻¹, with 72% of its kinetic energy on O (54% on O2 and 18% on O1) and 20% on Rb; and the lowest mode of the waves that double the cell, at A, is 41 cm⁻¹, moving the atoms mostly perpendicular to c, with 39% of its kinetic energy on Rb, 35% on O (34% on O2) and 22% on Cr. A mode can be low because its atoms are heavy, so these shares needn't show which atom is held most loosely.", "At 300 K its phonons are strongly damped. Heat then also shifts their frequencies, which is left out, and can change the value by a third or more. The widths and the four-phonon share may be too high, and the conductivity too low, since the crystal has stiff bonds, with phonons up to 991 cm⁻¹, and where such bonds swing, as in a molecular ion, this method can overstate four-phonon scattering.", "A separate calculation of its harmonic spectrum, by frozen waves, found no imaginary mode at its own wavevectors."]}, "run_times": {"this_property": ["Drawing of randomly displaced supercells: 3 s on 4 vCPUs (Intel Xeon).", "r²SCAN single point, 80 runs: from 6 s (56 atoms, 6 k-points) to 16 s (70 atoms, 2×2×2 k-mesh) on 16 vCPUs (AMD EPYC), summing to 14 min.", "r²SCAN single point, 24 runs: from 18 s (42 atoms, 6 k-points) to 26 s (42 atoms, 2×2×2 k-mesh) on 4 vCPUs (AMD EPYC), summing to 8.7 min.", "r²SCAN DFPT permittivity and Born charges with their ground state (14 atoms, 48 k-points, further k-points of its own for the field's response): 12 s on 16 vCPUs (AMD EPYC).", "phono3py and FourPhonon, phonon Boltzmann transport with three-phonon scattering and randomly sampled four-phonon processes, after a fit of force constants to given forces (14 atoms, 605 three-phonon q-points): 3.9 min on 16 vCPUs (AMD EPYC).", "Together these used 5.5 vCPU-hours."]}}